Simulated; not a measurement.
{"formula": "Ba8IrPdPt2", "space_group": "Cmmm", "property": "optical response and colour of a metal", "method": {"name": "r²SCAN", "program": "dft", "known_error": "In our tests on 21 metals, its reflectance near 633 nm missed the measured one by 4 percentage points in the median, but by 19 to 28 in copper, TiN and AuAl₂, and in an earlier test by 38 in VN."}, "notes": ["The spectrum is that of independent particles, without local fields or spin–orbit coupling. The free electrons' damping isn't calculated, but taken as 0.1 eV. The transitions between bands are smeared by 0.1 eV, and their lifetimes, which would smooth peaks and dips, are left out.", "A reflectance is a flat surface's at normal incidence, and the colour is that of its mirror reflection in daylight. They and ε are means over polarisations. The film is free-standing and has that mean ε, and the sunlight is AM1.5G. The sphere is far smaller than the wavelength, and a value for a range is a mean over photon energy. The dip is the lowest clear local minimum from 390 to 750 nm, and its place is only rough.", "The lowest plasmon is taken as the first energy at which ε₁ rises through zero with an ε₂ under 2, or under 5 if that zero is sharp. The strongest peak of energy loss can lie far higher."], "values": {"unscreened_plasma_energy_of_free_electrons_eV": 1.89, "least_unscreened_plasma_energy_over_polarisations_eV": 1.83, "polarisation_of_plasmon_and_onset": "none, as they are those of the mean ε", "lowest_plasmon_eV": 6.95, "interband_onset_eV": null, "reflectance_percent": {"450 nm": 30, "550 nm": 37, "633 nm": 47, "650 nm": 50}, "permittivity_at_633_nm": {"ε1": -2.8, "ε2": 8.8}, "dip_in_reflectance": {"wavelength_nm": 430, "reflectance_percent": 29}, "interband_ε2": {"0.5 eV": 17, "0.75 eV": 23, "1 eV": 20, "1.25 eV": 17, "1.5 eV": 16, "2 eV": 8.2, "3 eV": 6.8, "5 eV": 3.4}, "plasmonic_quality_−ε1/ε2_at_633_nm": 0.31, "colour_CIELAB": {"L*": 68, "a*": 6, "b*": 10, "C*": 12}, "sunlight_absorbed_by_an_opaque_piece_percent": 56, "daylight_through_a_10_nm_film_percent": 51, "width_of_hyperbolic_range_eV": 0.0, "absorption_of_a_small_sphere_in_water_um2_per_um3": {"400 to 700 nm": 26, "700 to 1350 nm": 7.6}, "mean_interband_ε2_from_800_to_2500_nm": 19}, "structure": {"cell": {"a": 10.567, "b": 10.579, "c": 9.262}, "sites": [["Ba", "4g", 0.2933, 0, 0], ["Ba", "4h", 0.3035, 0, 0.5], ["Ba", "8n", 0, 0.1984, 0.2407], ["Ir", "2a", 0, 0, 0], ["Pd", "2d", 0, 0, 0.5], ["Pt", "4l", 0, 0.5, 0.2486]], "relaxed_in": "r²SCAN", "starting_structure": "a calculated one from the Alexandria database"}, "ground_state": {"method": "r²SCAN", "program": "dft", "energy_above_hull_meV_per_atom": 18, "magnetic_order": "none"}, "notes_on_the_results": {"notes": ["The free electrons' plasma energy is 1.89 eV (1.9 along a, 1.9 along b and 1.8 along c). The mean ε₁ first rises through zero at 0.38 eV, but with an ε₂ of 23 that is too damped to count as a plasmon. The lowest zero that is sharp, or has little loss, is the plasmon at 6.95 eV. By axis, the lowest plasmons are: 6.32 eV (a zero at 0.41 eV is too damped) along a, 6.91 eV (a zero at 0.43 eV is too damped) along b and 6.97 eV (a zero at 0.32 eV is too damped) along c.", "Up to 8 eV, the mean ε₂ of the transitions between bands has local peaks of 23 at 0.8 eV and 7.4 at 3.8 eV. It is already over 1 at 0.3 eV, the lowest energy that is looked at, so no onset is given. A clear window, in which it stays under 1 just above the plasmon, is looked for only where the plasmon lies under 5 eV.", "At 633 nm, by axis, ε is −3.1 + 9.6i along a, −3.6 + 11i along b and −1.6 + 5.6i along c. Depending on the polarisation, it reflects 50% along a, 52% along b and 40% along c, a contrast of 12 points.", "The absorption of a small sphere of it in water has no strong, clear peak between 0.5 and 5 eV, but rises to 108 μm² per μm³ by 5 eV. The sphere's plasmon needs ε₁ near −3.5 and a small ε₂.", "From 3.41 eV to 3.94 eV, ε₁ is negative for one polarisation and positive for another, and that is the widest of several such stretches. But to count as hyperbolic it has to be larger in size than ε₂ in both, and no such range is 0.05 eV wide. Within that stretch it comes nearest at 3.88 eV, where ε is 0.16 + 7.4i along a, −0.37 + 6.2i along b and 0.56 + 8.5i along c.", "The remaining notes are on the crystal's structure and ground state.", "The crystal's relaxation began in space group P2/m with 12 atoms in the primitive cell, and ended within 0.03 Å of the higher symmetry of space group Cmmm."]}, "run_times": {"this_property": ["r²SCAN single point with independent-particle optics (12 atoms, 108 k-points, 270 bands, k·p interpolation between the k-points): 1.7 min on 16 vCPUs (AMD EPYC)."]}}